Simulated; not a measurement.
{"formula": "LuCo3P2", "space_group": "Pmmn", "property": "electric field gradients and quadrupole couplings", "method": {"name": "r²SCAN", "program": "dft", "known_error": "In our tests on 74 crystals, none a known magnet or with a U, 83 quadrupole couplings lay typically 10% from the measured ones, but small ones can be far off, and in four salts with nearly degenerate d orbitals Fe's Mössbauer splittings were mostly 1.6 to 3 times too large."}, "notes": ["The gradients are for atoms at rest. Vzz is the tensor's principal value of largest size. A coupling is the size of eQVzz/h, for the isotope's tabulated quadrupole moment Q (Stone, IAEA, INDC(NDS)-0833, 2021). A site's number counts its element's sites in the structure's order.", "Spin–orbit coupling is left out, which can move the gradients at and beside Lu. In our tests it moved some heavy elements' by next to nothing, and Bi's in Bi₂Se₃ by over half.", "The gradients are those of the magnetic state, whose order, uneven filling of the orbitals or slight distortion can give a site a gradient or an asymmetry that the structure's symmetry forbids. Where it makes a site's atoms differ, the largest is given. An NQR line leaves out the hyperfine field of that order, which would split it.", "The remaining notes are on the crystal's structure and ground state.", "r²SCAN puts the magnetic metals Cr, Fe and Co too low in energy beside many of their compounds, so one that has been made can seem unstable, most of all where that element is among its competing phases.", "r²SCAN can give a metal moments that are too large, or that the real one lacks, and can choose the wrong order."], "caution": "The crystal's structure or ground state is in some doubt; see the notes after the results.", "structure": {"origin_choice": 2, "cell": {"a": 3.636, "b": 10.357, "c": 11.988}, "sites": [["Lu", "2a", 0.25, 0.25, 0.0225], ["Lu", "4e", 0.25, 0.0685, 0.2939], ["Co", "2a", 0.25, 0.25, 0.4876], ["Co", "2b", 0.25, 0.75, 0.3429], ["Co", "2b", 0.25, 0.75, 0.7968], ["Co", "4e", 0.25, 0.1288, 0.791], ["Co", "4e", 0.25, 0.547, 0.0686], ["Co", "4e", 0.25, 0.5832, 0.5052], ["P", "2b", 0.25, 0.75, 0.1538], ["P", "2b", 0.25, 0.75, 0.6189], ["P", "4e", 0.25, 0.0951, 0.6083], ["P", "4e", 0.25, 0.5626, 0.8836]], "relaxed_in": "r²SCAN", "starting_structure": "a calculated one from the Materials Project"}, "values": {"sites": {"Lu1": {"Vzz_1e21_V_per_m2": 4.62, "asymmetry": 0.37, "isotope": "175Lu", "quadrupole_coupling_size_MHz": 390, "highest_NQR_line_MHz": 82.5}, "Lu2": {"Vzz_1e21_V_per_m2": -2.75, "asymmetry": 0.14, "isotope": "175Lu", "quadrupole_coupling_size_MHz": 232, "highest_NQR_line_MHz": 49.6}, "Co1": {"Vzz_1e21_V_per_m2": 1.05, "asymmetry": 0.28, "Vzz_axis": "along a", "isotope": "59Co", "quadrupole_coupling_size_MHz": 10.7, "highest_NQR_line_MHz": 2.28}, "Co2": {"Vzz_1e21_V_per_m2": -2.41, "asymmetry": 0.31, "Vzz_axis": "along c (towards a neighbouring P)", "isotope": "59Co", "quadrupole_coupling_size_MHz": 24.5, "highest_NQR_line_MHz": 5.19}, "Co3": {"Vzz_1e21_V_per_m2": 6.65, "asymmetry": 0.09, "Vzz_axis": "along a", "isotope": "59Co", "quadrupole_coupling_size_MHz": 67.6, "highest_NQR_line_MHz": 14.5}, "Co4": {"Vzz_1e21_V_per_m2": -1.51, "asymmetry": 0.15, "Vzz_axis": "at 47° to its shortest bond (to P)", "isotope": "59Co", "quadrupole_coupling_size_MHz": 15.3, "highest_NQR_line_MHz": 3.28}, "Co5": {"Vzz_1e21_V_per_m2": -2.65, "asymmetry": 0.78, "Vzz_axis": "at 55° to its shortest bond (to P)", "isotope": "59Co", "quadrupole_coupling_size_MHz": 27.0, "highest_NQR_line_MHz": 5.4}, "Co6": {"Vzz_1e21_V_per_m2": -1.74, "asymmetry": 0.56, "Vzz_axis": "at 20° to its shortest bond (to P)", "isotope": "59Co", "quadrupole_coupling_size_MHz": 17.6, "highest_NQR_line_MHz": 3.66}, "P1": {"Vzz_1e21_V_per_m2": 0.72, "asymmetry": 0.2}, "P2": {"Vzz_1e21_V_per_m2": -3.14, "asymmetry": 0.2}, "P3": {"Vzz_1e21_V_per_m2": -2.81, "asymmetry": 0.46}, "P4": {"Vzz_1e21_V_per_m2": -2.4, "asymmetry": 0.69}}}, "ground_state": {"method": "r²SCAN", "program": "dft", "energy_above_hull_meV_per_atom": 2, "magnetic_order": "ferromagnetic", "kind_of_order_is_decided_in_this_method": false}, "notes_on_the_results": {"notes": ["By Löwdin's projections, Co2's d orbitals hold 7.88 electrons, and dxy + dx²−y² − (dxz + dyz)/2 − dz² is 0.00, with z along the axis of Vzz; Co3's d orbitals hold 8.05 electrons, and dxy + dx²−y² − (dxz + dyz)/2 − dz² is −0.16, with z along the axis of Vzz; Co5's d orbitals hold 8.01 electrons, and dxy + dx²−y² − (dxz + dyz)/2 − dz² is −0.11, with z along the axis of Vzz. These counts move charge from anions to cations, so they compare only between sites with like neighbours, and to about 0.03 electron. A positive imbalance makes Vzz more positive, but uneven p orbitals, which aren't counted, often outweigh it.", "At Lu1, Lu2, P1, P2, P3 and P4, a coarser mesh of k-points may change the gradient by up to a quarter, or by 0.04 × 10²¹ V/m² where it is small.", "The remaining notes are on the crystal's structure and ground state.", "The magnetic order is undecided, since the lowest states are too close to rank with confidence."]}, "run_times": {"this_property": ["r²SCAN single point with electric field gradients, 2 runs (36 atoms, spin-polarised): 3.2 min (126 k-points) and 3.9 min (240 k-points) on 16 vCPUs (AMD EPYC).", "r²SCAN single point (36 atoms, 224 k-points, spin-polarised): 5.5 min on 16 vCPUs (AMD EPYC).", "Together these used 3.4 vCPU-hours."]}}